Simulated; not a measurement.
{"formula": "K2LiPSe4", "space_group": "Fddd", "property": "refractive index and optical absorption", "method": {"name": "r²SCAN+rVV10 by independent particles, moved to HSE06's gap, without excitons, local fields, phonons or spin–orbit coupling", "program": "dft", "known_error": "In our tests on 54 crystals with direct gaps over 1.2 eV, it missed the refractive index measured below the gap by 3% on average, while Abbe numbers were about a quarter too high, and absorption near the edge was often only half the measured."}, "notes": ["The onsets share the error of HSE06's gap. In our tests on 150 semiconductors to which it gave 1 to 4 eV, HSE06 missed the measured gap by 0.3 eV on average, and was up to about 1 eV too narrow in ionic ones.", "Coordinates of k are in the reciprocal axes of the conventional cell.", "The remaining notes are on the crystal's structure and ground state.", "The gap in r²SCAN+rVV10 is typically 20 to 30% too narrow, by our tests."], "values": {"refractive_index_at_long_wavelengths": 2.08, "electronic_permittivity": 4.32, "refractive_index_at_589_nm": 2.19, "refractive_index_at_589_nm_by_polarisation": {"along a": 2.15, "along b": 2.23, "along c": 2.18}, "birefringence_at_long_wavelengths": 0.039, "birefringence_at_589_nm": 0.071, "abbe_number": null, "onset_of_direct_absorption_at_1_per_μm_eV": 2.83, "onset_above_band_gap_eV": 0.38, "onset_of_direct_absorption_at_10_per_μm_eV": 3.6, "direct_absorption_at_589_nm_per_μm": 0, "efficiency_of_an_ideal_solar_cell_0.5_μm_thick_by_direct_absorption_percent": 6.7}, "structure": {"origin_choice": 2, "cell": {"a": 5.917, "b": 13.046, "c": 24.065}, "sites": [["K", "16g", 0.125, 0.125, 0.3077], ["Li", "8a", 0.125, 0.125, 0.125], ["P", "8b", 0.125, 0.125, 0.625], ["Se", "32h", 0.0856, 0.2749, 0.8221]], "relaxed_in": "r²SCAN+rVV10", "starting_structure": "a calculated one from the Alexandria database"}, "ground_state": {"method": "r²SCAN+rVV10", "program": "dft", "energy_above_hull_meV_per_atom": 62, "magnetic_order": "none"}, "notes_on_the_results": {"notes": ["Every transition is moved up by 0.65 eV, which makes the least direct gap 2.54 eV, as in HSE06. The band gap in HSE06 is 2.45 eV, and without phonons nothing is absorbed between the two.", "The transition across r²SCAN+rVV10's least direct gap, at a point near k = (0.47, 0, 0), is weak: its Kane energy 2|p|²/m is 0.02 eV, as a mean over polarisations (0.00 along a, 0.00 along b and 0.06 along c). The first transition at that point whose mean Kane energy is 1 eV or more lies 1.93 eV higher.", "Some polarisation reaches 1 per μm at 2.71 eV, and at 3.26 eV all of them do, a spread of 0.55 eV. By axis, it is first reached at 3.26 eV along a, 2.83 eV along b and 2.71 eV along c.", "Up to 10 eV, the mean ε₂, smoothed by 0.1 eV, has peaks of 4.4 at 4.6 eV, 5.4 at 6.4 eV, 8.7 at 7.5 eV and 5.8 at 8.8 eV.", "The mean index rises by 0.1066 from 656 to 486 nm, for an Abbe number of 11.1, which doesn't count, since the crystal absorbs at or near those wavelengths.", "Sunlight (AM1.5G) offers 6.8 mA/cm² above the band gap of 2.45 eV, of which a film 500 nm thick on a mirror, with no reflection at its front, absorbs 3.4 by direct transitions. With only the radiative loss of a perfect absorber with that gap, a film's efficiency would be 6.7%."]}, "run_times": {"this_property": ["HSE06 single point with band energies (16 atoms, 24 k-points, bands at 3 k-points): 42 s on 16 vCPUs (Intel Xeon).", "r²SCAN+rVV10 single point with independent-particle optics (16 atoms, 48 k-points, 24-point k-mesh for the optics, 172 bands, k·p interpolation between the k-points): 2.6 min on 4 vCPUs (Intel Xeon).", "r²SCAN+rVV10 single point with independent-particle optics (16 atoms, 48 k-points, 1 k-point for the optics, 30 empty bands): 70 s on 4 vCPUs (Intel Xeon).", "Together these used 26 vCPU-minutes."]}}